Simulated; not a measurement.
{"formula": "CsCrCl3", "space_group": "C2/c", "property": "orbital make-up of the electronic states", "method": {"name": "r²SCAN+U+rVV10 (U = 1 eV on Cr), with Löwdin's projections of the states", "program": "our DFT code", "known_error": "In our tests on eleven compounds of Cr to Ni, VASP's U, which acts on other orbitals than our DFT code's, gave the d states 1 to 9 points more of the valence edge, in one made the lowest empty state another band's, and moved the d states' centre up by up to 0.4 eV and the anion's p down by up to 0.6 in the five where those were compared, while another choice of orbitals often changes a share by 10 to 60% of itself."}, "notes": ["Our DFT code projects the states on free atoms' orbitals, made orthogonal by Löwdin's method, and our own script averages over energy, so counts and shares are approximate.", "A shell's centre is the mean energy of the middle 80% of its filled states, over all its element's atoms, and its marks are the means around their 10% and 90% points. Its count includes its share of the bonds, so a formally empty shell has one too.", "Energies are from the valence-band top, and states are counted down to −17 eV. A shell may have gaps between its marks, so its centre is a mean and needn't be a level. Weight in a distant band can pull a mark far out, and the centre too.", "The U lowers the filled states of the shell that it acts on and raises the empty ones, so these figures depend on its size.", "The shares of the highest filled and the lowest empty state are means over any states that are degenerate with them. Those within 0.3 eV can differ, since a flatter band nearby can outweigh that state.", "The rest of the states lies in shells that aren't named, such as most elements' outer s, or in no orbital, as between the atoms. Most metals' empty p shells aren't projected on, so their neighbours' counts and shares take in part of that weight.", "The empty d shell of Cs isn't projected on, so the other atoms' shares take in part of that weight.", "These states are calculated without spin–orbit coupling, which would split Cs 5p.", "The remaining notes are on the crystal's structure and ground state.", "In our tests on five chlorides and bromides, the gap in r²SCAN with a U was up to 1.5 eV too narrow.", "r²SCAN+U+rVV10 can choose the wrong magnetic order, or give one to a crystal that really has none.", "With a U, an order of the d orbitals can distort a crystal far more than it really does."], "caution": "The crystal's structure or ground state is in some doubt; see the notes after the results.", "structure": {"cell": {"a": 7.249, "b": 12.278, "c": 6.157, "beta": 92.73}, "sites": [["Cs", "4e", 0, 0.3366, 0.25], ["Cr", "4a", 0, 0, 0], ["Cl", "4e", 0, 0.8464, 0.25], ["Cl", "8f", 0.2431, 0.0841, 0.218]], "relaxed_in": "r²SCAN+U+rVV10 (U = 1 eV on Cr)", "starting_structure": "a calculated one from the Materials Project"}, "values": {"filled_shells": {"Cs 5p": {"electrons_per_atom": 6.0, "centre_eV": -8.13, "lower_mark_eV": -8.2, "upper_mark_eV": -7.8}, "Cr 3d": {"electrons_per_atom": 4.6, "centre_eV": -2.06, "lower_mark_eV": -4.8, "upper_mark_eV": -0.2}, "Cl 3p": {"electrons_per_atom": 5.6, "centre_eV": -3.71, "lower_mark_eV": -5.1, "upper_mark_eV": -2.4}}, "shares_within_0.3_eV_of_the_valence_band_top_percent": {"Cr 3d": 68, "Cl 3p": 27, "the rest": 4}, "shares_within_0.3_eV_of_the_conduction_band_bottom_percent": {"Cr 3d": 71, "Cl 3p": 23, "the rest": 6}, "shares_of_the_highest_filled_state_percent": {"Cr 3d": 68, "Cl 3p": 28, "the rest": 4}, "shares_of_the_lowest_empty_state_percent": {"Cr 3d": 71, "Cl 3p": 22, "the rest": 7}}, "ground_state": {"method": "r²SCAN+U+rVV10", "program": "our DFT code", "energy_above_hull_meV_per_atom": 0, "magnetic_order": "antiferromagnetic"}, "notes_on_the_results": {"notes": ["The highest energy at which Cs 5p holds most of the states is −8.02 eV, and the next band begins 2.15 eV above that.", "The remaining notes are on the crystal's structure and ground state.", "The crystal's relaxation began in space group C2/m with 10 atoms in the primitive cell, and didn't keep that symmetry.", "The electrons with a U may settle in several states, and this is the lowest that a search found in this cell."]}, "run_times": {"this_property": ["Our DFT code, r²SCAN+U+rVV10 single point with density of states (20 atoms, 48 k-points, 360-point k-mesh for the density of states, spin-polarised): 3.6 min on 16 vCPUs (AMD EPYC)."]}}